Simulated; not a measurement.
{"formula": "V2Co2Zn", "space_group": "P4/mbm", "property": "plasma frequency and Fermi velocity", "method": {"name": "r²SCAN", "program": "The DFT code and BoltzTraP2 26.3.1", "known_error": "In our tests on 28 metals, its plasma frequencies missed the measured ones by 13% in the median and were mostly too high, most of all in the magnets Fe and FeSn, at 1.7 and 2.6 times the measured."}, "notes": ["BoltzTraP2 interpolated the bands from 702 irreducible k-points. The sums over the Fermi surface are at 300 K, without spin–orbit coupling. The plasma frequency is Drude's, unscreened. All electrons are taken to have one mean free path λ, which isn't calculated. Correlations that make electrons heavier are left out.", "These are the figures of the magnetic order that is given, and can change much with that order.", "The remaining notes are on the crystal's structure and ground state.", "r²SCAN puts the magnetic metals Cr, Fe and Co too low in energy beside many of their compounds, so one that has been made can seem unstable, most of all where that element is among its competing phases.", "r²SCAN can give a metal moments that are too large, or that the real one lacks, and can choose the wrong order."], "structure": {"cell": {"a": 6.669, "c": 2.754}, "sites": [["V", "4g", 0.1678, 0.6678, 0], ["Co", "4h", 0.3697, 0.8697, 0.5], ["Zn", "2b", 0, 0, 0.5]], "relaxed_in": "r²SCAN", "starting_structure": "a calculated one from the Alexandria database"}, "values": {"plasma_frequency_eV": 2.45, "rms_fermi_velocity_1e5_m_per_s": 2.42, "resistivity_times_mean_free_path_1e-16_ohm_m2": 22.1, "lowest_plasma_frequency_eV": 2.16, "highest_plasma_frequency_eV": 2.94, "resistivity_times_mean_free_path_along_best_axis_1e-16_ohm_m2": 15.9, "resistivity_times_mean_free_path_along_worst_axis_1e-16_ohm_m2": 27.5}, "ground_state": {"method": "r²SCAN", "program": "dft", "energy_above_hull_meV_per_atom": 128, "magnetic_order": "antiferromagnetic"}, "notes_on_the_results": {"notes": ["The plasma frequency is 2.16 eV in the ab plane and 2.94 along c, with a root mean square of 2.45. On their own k-mesh, these sums have 0.48 states per eV and atom at the Fermi level.", "The resistivity times λ is 27.5 × 10⁻¹⁶ Ω m² in the ab plane and 15.9 along c, with a harmonic mean of 22.1."]}, "run_times": {"this_property": ["r²SCAN single point with band energies, 6 runs (10 atoms, 704 k-points, spin-polarised): from 19 s (bands at 108 k-points) to 29 s (bands at 320 k-points) on 16 vCPUs (AMD EPYC), summing to 2.4 min.", "BoltzTraP2, band interpolation and Boltzmann transport, 3 runs (10 atoms, 14 bands): from 4 s (108 irreducible k-points) to 7 s (702 irreducible k-points) on 4 vCPUs (AMD EPYC), summing to 16 s.", "Together these used 39 vCPU-minutes."]}}